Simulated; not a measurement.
{"formula": "CaP2", "space_group": "P2_1/c", "property": "refractive index and optical absorption", "method": {"name": "r²SCAN by independent particles, moved to HSE06's gap, without excitons, local fields, phonons or spin–orbit coupling", "program": "dft", "known_error": "In our tests on 54 crystals with direct gaps over 1.2 eV, it missed the refractive index measured below the gap by 3% on average, while Abbe numbers were about a quarter too high, and absorption near the edge was often only half the measured."}, "notes": ["The onsets share the error of HSE06's gap. In our tests on 150 semiconductors to which it gave 1 to 4 eV, HSE06 missed the measured gap by 0.3 eV on average, and was up to about 1 eV too narrow in ionic ones.", "Coordinates of k are in the reciprocal axes of the conventional cell."], "caution": "Some of these results are doubtful; see the notes after them.", "values": {"refractive_index_at_long_wavelengths": 2.98, "electronic_permittivity": 8.85, "refractive_index_at_589_nm": 3.63, "refractive_index_at_589_nm_by_polarisation": {"perpendicular to the bc plane": 3.33, "along b": 3.56, "along c": 3.96}, "birefringence_at_long_wavelengths": 0.351, "birefringence_at_589_nm": 0.633, "abbe_number": null, "onset_of_direct_absorption_at_1_per_μm_eV": 2.0, "onset_above_band_gap_eV": 0.48, "onset_of_direct_absorption_at_10_per_μm_eV": 2.32, "direct_absorption_at_589_nm_per_μm": 2.2, "efficiency_of_an_ideal_solar_cell_0.5_μm_thick_by_direct_absorption_percent": 16.9}, "structure": {"cell": {"a": 5.895, "b": 11.537, "c": 7.35, "beta": 127.43}, "sites": [["Ca", "2a", 0, 0, 0], ["Ca", "4e", 0.3135, 0.1687, 0.6988], ["P", "4e", 0.1413, 0.6832, 0.3182], ["P", "4e", 0.2575, 0.6336, 0.9072], ["P", "4e", 0.4306, 0.5973, 0.2666]], "relaxed_in": "r²SCAN", "starting_structure": "a guess, made by putting other elements into another crystal's structure, and relaxing or resizing it with learned potentials"}, "ground_state": {"method": "r²SCAN", "program": "dft", "energy_above_hull_meV_per_atom": 45, "magnetic_order": "none"}, "notes_on_the_results": {"notes": ["Every transition is moved up by 0.46 eV, which makes the least direct gap 1.84 eV, as in HSE06. The band gap in HSE06 is 1.52 eV, and without phonons nothing is absorbed between the two.", "The transition across r²SCAN's least direct gap, at the zone-boundary point k = (0.5, 0, 0), is weak: its Kane energy 2|p|²/m is 0.04 eV, as a mean over polarisations. The first transition at that point whose mean Kane energy is 1 eV or more lies 0.55 eV higher.", "Some polarisation reaches 1 per μm at 1.93 eV, and at 2.12 eV all of them do, a spread of 0.19 eV. The first polarisation lies at 22° from a and the last along c, 74° apart.", "Up to 9 eV, the mean ε₂, smoothed by 0.1 eV, has a peak of 11 at 4.4 eV.", "Light of 589 nm lies above the direct gap, so the index there is the real part of a complex one, which we haven't tested and which can change fast with the wavelength. The mean index rises by 0.2982 from 656 to 486 nm, for an Abbe number of 8.8, which doesn't count, since the crystal absorbs at or near those wavelengths.", "Sunlight (AM1.5G) offers 28.3 mA/cm² above the band gap of 1.52 eV, of which a film 500 nm thick on a mirror, with no reflection at its front, absorbs 15.2 by direct transitions. With only the radiative loss of a perfect absorber with that gap, a film's efficiency would be 16.9%. With so indirect a gap a real film also absorbs with a phonon's help, as silicon does, and could be far more efficient.", "The remaining notes are on the crystal's structure and ground state.", "Learned potentials relaxed some other structures of this formula and put them higher, and DFT didn't calculate them, so one may still be lower.", "At its size, the gap in r²SCAN is typically 20 to 40% too narrow, by our tests, and can be under half the real one."]}, "run_times": {"this_property": ["HSE06 single point with band energies (18 atoms, 40 k-points, bands at 6 k-points): 30 s on 32 vCPUs (AMD EPYC).", "r²SCAN single point with independent-particle optics, 2 runs (18 atoms, 48 k-points): 27 s (1 k-point for the optics, 56 empty bands) and 20 min (105 empty bands, k·p interpolation between the k-points) on 4 vCPUs (AMD EPYC).", "Together these used 99 vCPU-minutes."]}}